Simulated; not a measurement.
{"formula": "Nb14RhSn", "space_group": "Cmmm", "property": "electric field gradients and quadrupole couplings", "method": {"name": "r²SCAN", "program": "dft", "known_error": "In our tests on 74 crystals, 83 quadrupole couplings of various elements lay typically 10% from the measured ones, and within 25% four times in five, though small ones can be far off."}, "notes": ["The gradients are for atoms at rest. Vzz is the tensor's principal value of largest size. A coupling is the size of eQVzz/h, for the isotope's tabulated quadrupole moment Q (Stone, IAEA, INDC(NDS)-0833, 2021). A site's number counts its element's sites in the structure's order.", "Spin–orbit coupling is left out, which can move the gradients at and beside Sn. In our tests it moved some heavy elements' by next to nothing, and Bi's in Bi₂Se₃ by over half."], "caution": "Some of these results are doubtful; see the notes after them.", "values": {"sites": {"Nb1": {"Vzz_1e21_V_per_m2": -1.17, "asymmetry": 0.54, "Vzz_axis": "along b", "isotope": "93Nb", "quadrupole_coupling_size_MHz": 9.05, "highest_NQR_line_MHz": 1.47}, "Nb2": {"Vzz_1e21_V_per_m2": -2.33, "asymmetry": 0.97, "isotope": "93Nb", "quadrupole_coupling_size_MHz": 18.0, "highest_NQR_line_MHz": 2.76}, "Nb3": {"Vzz_1e21_V_per_m2": -1.84, "asymmetry": 0.17, "Vzz_axis": "towards a neighbouring Nb", "isotope": "93Nb", "quadrupole_coupling_size_MHz": 14.3, "highest_NQR_line_MHz": 2.37}, "Nb4": {"Vzz_1e21_V_per_m2": 3.65, "asymmetry": 0.34, "Vzz_axis": "at 81° to its shortest bond (to Nb)", "isotope": "93Nb", "quadrupole_coupling_size_MHz": 28.2, "highest_NQR_line_MHz": 4.66}, "Nb5": {"Vzz_1e21_V_per_m2": -3.65, "asymmetry": 0.6, "Vzz_axis": "along a", "isotope": "93Nb", "quadrupole_coupling_size_MHz": 28.2, "highest_NQR_line_MHz": 4.57}, "Nb6": {"Vzz_1e21_V_per_m2": 1.68, "asymmetry": 0.19, "Vzz_axis": "at 19° to its shortest bond (to Nb)", "isotope": "93Nb", "quadrupole_coupling_size_MHz": 13.0, "highest_NQR_line_MHz": 2.17}, "Rh": {"Vzz_1e21_V_per_m2": 1.3, "asymmetry": 0.21}, "Sn": {"Vzz_1e21_V_per_m2": -3.82, "asymmetry": 0.81}}}, "structure": {"cell": {"a": 6.783, "b": 9.243, "c": 9.142}, "sites": [["Nb", "2a", 0, 0, 0], ["Nb", "2b", 0.5, 0, 0], ["Nb", "4e", 0.25, 0.25, 0], ["Nb", "4f", 0.25, 0.25, 0.5], ["Nb", "8n", 0, 0.2448, 0.2558], ["Nb", "8o", 0.263, 0, 0.2491], ["Rh", "2c", 0.5, 0, 0.5], ["Sn", "2d", 0, 0, 0.5]], "relaxed_in": "r²SCAN", "starting_structure": "a calculated one from the Alexandria database"}, "ground_state": {"method": "r²SCAN", "program": "dft", "energy_above_hull_meV_per_atom": 51, "magnetic_order": "none"}, "notes_on_the_results": {"notes": ["At Nb1, a coarser mesh of k-points changes the gradient by 10%.", "At Nb2, a coarser mesh of k-points changes the gradient by 6%.", "By Löwdin's projections, Nb2's d orbitals hold 4.42 electrons, and dxy + dx²−y² − (dxz + dyz)/2 − dz² is −0.07, with z along the axis of Vzz; Nb4's d orbitals hold 4.34 electrons, and dxy + dx²−y² − (dxz + dyz)/2 − dz² is +0.20, with z along the axis of Vzz; Nb5's d orbitals hold 4.36 electrons, and dxy + dx²−y² − (dxz + dyz)/2 − dz² is −0.05, with z along the axis of Vzz. These counts move charge from anions to cations, so they compare only between sites with like neighbours, and to about 0.03 electron. A positive imbalance makes Vzz more positive, but uneven p orbitals, which aren't counted, often outweigh it.", "At Rh and Sn, a coarser mesh of k-points may change the gradient by up to a quarter, or by 0.04 × 10²¹ V/m² where it is small.", "Where the asymmetry is near 1, Vzz's sign and axis say little."]}, "run_times": {"this_property": ["r²SCAN single point with electric field gradients, 2 runs (16 atoms): 13 s (360 k-points) and 24 s (847 k-points) on 16 vCPUs (AMD EPYC).", "r²SCAN single point (16 atoms, 768 k-points): 42 s on 16 vCPUs (AMD EPYC).", "Together these used 21 vCPU-minutes."]}}